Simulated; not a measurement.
{"formula": "Ba3Zn6Si4TeO20", "space_group": "C2/m", "property": "surface energy and band edges", "of": {"face": "(1 1 0)", "terminations": ["O, with Zn (out of ZnO) at 0.27 Å and O at 0.62 Å beneath it as cut", "O (out of ZnO), with Te at 0.64 Å, O at 1.08 Å, ZnO at 1.32 Å and O at 1.70 Å beneath it as cut"]}, "method": {"name": "r²SCAN on a slab, with HSE06 for the band edges that are marked so", "program": "dft", "known_error": "In our tests on ten faces, ionisation energies were on average 0.4 eV off in HSE06 and 0.8 in r²SCAN, and up to 1.1 and 1.7 too low (MgO), and seven faces' affinities 0.3 and 0.4 eV off on average, and up to 0.9 and 1.2; the surface energy is untested."}, "notes": ["The band edges given are the crystal's own.", "The surface stress is rough: in our test on one face of a metal, it went from 0.8 to 1.9 N/m with the mesh and the thickness.", "The cut isn't flat, but goes round some atoms.", "The cut breaks 8.2 Zn–O (1.93 to 2.32 Å), 6.1 Ba–O (2.53 to 2.92 Å) and 4.1 Te–O (1.95 Å) bonds per nm², for the two new faces together.", "The slab's two sides differ, so its energy and stress are their means, and any pair of numbers is in the order of the terminations.", "The slab is bare and stoichiometric. A learned potential (PET-OMat) chose its cut and starting positions, from which r²SCAN relaxed it, with its middle held. A reconstruction may have been missed.", "The values leave out spin–orbit coupling.", "The remaining notes are on the crystal's structure and ground state.", "The gap in r²SCAN is typically 20 to 30% too narrow, by our tests."], "caution": "Some of these results are doubtful; see the notes after them.", "structure": {"cell": {"a": 15.968, "b": 11.499, "c": 5.139, "beta": 107.24}, "sites": [["Ba", "2a", 0, 0, 0], ["Ba", "4i", 0.2873, 0, 0.2514], ["Zn", "4h", 0, 0.3444, 0.5], ["Zn", "8j", 0.1435, 0.2798, 0.1717], ["Si", "8j", 0.1498, 0.131, 0.6575], ["Te", "2b", 0, 0.5, 0], ["O", "4i", 0.1101, 0, 0.5346], ["O", "4i", 0.4298, 0, 0.633], ["O", "8j", 0.0707, 0.3818, 0.8931], ["O", "8j", 0.09, 0.2258, 0.4488], ["O", "8j", 0.141, 0.1362, 0.9639], ["O", "8j", 0.2493, 0.3657, 0.3406]], "relaxed_in": "r²SCAN", "starting_structure": "a calculated one from the Materials Project", "slab": {"atoms": 102, "thickness_A": 27.5, "surface_cell": {"a": 5.14, "b": 9.84, "gamma": 76.1}}}, "values": {"mean_surface_energy_J_per_m2": 1.38, "ionisation_energy_eV": [6.61, 6.06], "electron_affinity_eV": [3.14, 2.59], "ionisation_energy_hse06_eV": [7.24, 6.67], "electron_affinity_hse06_eV": [2.53, 1.96], "work_function_eV": [6.54, 5.99], "mean_tensile_surface_stress_averaged_over_directions_N_per_m": 0.7, "outer_atoms_move_out_from_slab_middle_A": [{"O": -0.12}, {"O": -0.55}]}, "ground_state": {"method": "r²SCAN", "program": "dft", "energy_above_hull_meV_per_atom": 0, "magnetic_order": "none"}, "notes_on_the_results": {"notes": ["Relaxing forms new Zn–O bonds of 1.99 Å in place of severed ones.", "It moves O atoms by up to 1.3 Å, so the values are of a face that has rearranged, and may no longer end as it was cut.", "The slab has no gap, because its faces have states of their own or charge passes between them. Moments or a larger reconstruction could open a gap and lower the energy.", "HSE06 was run on a mesh that is coarse for a slab with no gap, so its band edges are less sure."]}, "run_times": {"this_property": ["The learned potential PET-OMat, first guess at the structure, which DFT may not use (34 atoms): 18 s on 4 vCPUs (Intel Xeon).", "The learned potential PET-OMat, screening and relaxations of candidate slabs, 5 runs: from 1.9 min (at most 128 atoms, 1 face) to 20 min (at most 128 atoms, 13 faces) on 16 vCPUs (AMD EPYC), summing to 35 min.", "r²SCAN single point, 26 runs: from 17 s (68 atoms, 3 k-points, cell with vacuum) to 16 min (170 atoms, 36 k-points, cell with vacuum) on 16 vCPUs (Intel Xeon), summing to 80 min.", "r²SCAN single point (34 atoms, 32 k-points): 22 s on 4 vCPUs (Intel Xeon).", "r²SCAN relaxation in a fixed cell, 9 runs (cell with vacuum): from 48 s (68 atoms, 8 k-points, 5 steps) to 10 min (102 atoms, 32 k-points, 6 steps) on 16 vCPUs (Intel Xeon), summing to 22 min.", "r²SCAN single point with band energies, 4 runs (102 atoms, cell with vacuum): from 2.7 min (8 k-points, bands at 18 k-points) to 8.0 min (66 k-points, bands at 22 k-points) on 16 vCPUs (Intel Xeon), summing to 18 min.", "r²SCAN single point with band energies, 2 runs (34 atoms, bands at 1 k-point): 12 s (12 k-points) and 14 s (18 k-points) on 4 vCPUs (Intel Xeon).", "HSE06 single point with band energies (34 atoms, 12 k-points, bands at 1 k-point): 27 s on 16 vCPUs (AMD EPYC).", "HSE06 single point, 4 runs (68 atoms, cell with vacuum): from 1.7 min (3 k-points) to 8.3 min (12 k-points) on 16 vCPUs (Intel Xeon), summing to 15 min.", "Together these used 45 vCPU-hours.", "These runs were for 6 cuts of its faces together."]}}